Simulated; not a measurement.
{"material": "P2₁/m TaSe₃(10-1) on Fm-3m TaN(100)", "family": "joints between two conductors", "design": {"substrate": "TaN Fm-3m", "film": "TaSe3", "fit": 1}, "method": "One abrupt interface between two stoichiometric slabs in vacuum, at 0 K, with the film strained to the substrate. Each crystal was relaxed beforehand in r²SCAN+rVV10 in VASP. The learned potential PET-MAD ranked its faces and endings, and with D3 chose the arrangement, and but for a ferromagnet set the film's thinning and inner displacements and each slab's far face, which DFT holds as they are. r²SCAN+rVV10 in our DFT code (PAW, 480 eV, dipole correction) relaxed up to 6 Å on each side of the interface, and the same atoms of each slab alone, for up to three pairs of endings. The values are those of the pair with the highest work of separation less what its two cuts cost in the potential.", "check_against_measurements": {"summary": "The works were compared with published values for 30 pairs. The 6 pairs of solid elements, whose values rest on estimated surface energies, were 0.27 J/m² off (root mean square), but the 24 of a metal on a carbide, nitride or boride, mostly measured as liquid drops and then raised by 28% (the median by which the solid metals' calculated surface energies exceed their liquids' measured surface tensions), were 1.3 J/m² too high on average, and their differences hardly beat predicting none (1.15 against 1.26 J/m²). The work functions of 41 faces, nearly all of elements, were 0.31 eV off, and 0.11 eV too low on average. Works between other compounds, and the distance, are unchecked. About a fifth of the library was added after this comparison: most of its magnets, ordered alloys and semimetals, every crystal of over 24 atoms, and those with Pr, Nd or a noble gas.", "properties": {"work of separation": {"bar": "missed, with an error in a change of 1.18 J/m², against a bar of 0.45 and 1.44 for predicting no change", "least_change_taken_as_resolved": "1.45 J/m²"}, "contact potential": {"bar": "missed, with an error in a change of 0.41 eV, against a bar of 0.30 and 0.82 for predicting no change", "least_change_taken_as_resolved": "0.45 eV"}}}, "warnings": ["Nothing tests whether the two crystals would react, or whether this interface could be grown. Other faces, endings or oxygen contents can give very different values."], "substrate": {"formula": "TaN", "space_group": "Fm-3m", "lattice_lengths_A": [4.389, 4.389, 4.389], "face": "(100)", "cells_in_the_ending": 1, "outer_planes_before_relaxing": "TaN, TaN at 2.2 Å", "bare_work_function_eV": 3.09}, "film": {"formula": "TaSe3", "space_group": "P2_1/m", "lattice_lengths_A": [9.876, 3.516, 10.539], "face": "(10-1)", "cells_in_the_ending": 1, "outer_planes_before_relaxing": "Se, Se at 0.4 Å, Se at 1.1 Å, Ta at 1.7 Å", "bare_work_function_eV": 5.17}, "fit": "2 cells of TaSe₃(10-1) on 9 of TaN(100), with [010] along [01-3], in 86.7 Å² and 172 atoms; the film is strained by +3.9% and −2.8% in the plane and −0.2% along its normal", "values": {"work_of_separation_J_per_m2": 0.91, "shortest_distance_across_A": 2.54, "contact_potential_eV": 2.08}, "standard_errors": {}, "definitions": {"work_of_separation_J_per_m2": "The energy to part the interface into two relaxed slabs, with the film still strained.", "shortest_distance_across_A": "The shortest distance between an atom of the substrate and one of the film.", "contact_potential_eV": "The film's work function less the substrate's, on the bare faces that join."}, "search": ["the learned potential PET-MAD, with D3's dispersion, relaxed 32 placings, and has a work of separation of 0.90 J/m² for this one", "TaN ends, before relaxing and in one cell of its face, in TaN, TaN at 2.2 Å", "TaSe₃ ends, before relaxing and in one cell of its face, in Se, Se at 0.4 Å, Se at 1.1 Å, Ta at 1.7 Å"], "other_endings": [], "bonding": "shortest distance across 2.54 Å (Se–Ta, the film's atom first); contacts within 1.17 times their covalent radii and 0.7 Å of both atoms' shortest: Se–Ta 8.1 per nm² at 2.54–3.12 Å", "structure": {"cell_A": [[3.103, 6.206, 0.0], [-12.413, 3.103, 0.0], [0.0, 0.0, 43.2]], "symbols": "Ta N Ta N Ta N Ta N Ta N Ta N Ta N Ta N Ta N Ta N Ta N Ta N Ta N Ta N Ta N Ta N Ta N Ta N Ta N Ta N Ta N Ta N Ta N Ta N Ta N Ta N Ta N Ta N Ta N Ta N Ta N Ta N Ta N Ta N Ta N Ta N Ta N Ta N Ta N Ta N Ta N Ta N Ta N Ta N Ta N Ta N Ta N Ta N Ta N Ta N Ta N Ta N Ta N Ta N Se Se Se Ta Se Se Ta Se Se Ta Se Se Ta Se Se Se Se Se Se Ta Se Se Ta Se Se Ta Se Se Ta Se Se Se Se Se Se Ta Se Se Ta Se Se Ta Se Se Ta Se Se Se Se Se Se Ta Se Se Ta Se Se Ta Se Se Ta Se Se Se", "substrate_atoms": 108, "positions_from_the_learned_potential_A": [[-8.04, 4.55, 7.71], [-9.59, 3.0, 7.35], [-9.55, 3.02, 9.64], [-8.0, 4.58, 9.89], [-8.05, 4.57, 12.1], [-9.61, 3.01, 11.89], [-9.5, 3.03, 14.1], [-7.92, 4.53, 14.42], [-8.01, 4.55, 16.64], [-9.54, 2.98, 16.41], [-9.38, 3.04, 18.72], [-7.96, 4.61, 18.92], [-8.04, 7.65, 7.71], [-9.59, 6.11, 7.35], [-9.55, 6.13, 9.64], [-8.0, 7.68, 9.89], [-8.05, 7.67, 12.1], [-9.61, 6.11, 11.89], [-9.43, 6.1, 14.09], [-8.04, 7.8, 14.37], [-8.08, 7.75, 16.6], [-9.52, 6.13, 16.34], [-9.5, 6.13, 18.55], [-7.92, 7.71, 18.78], [-4.93, 4.55, 7.71], [-6.48, 3.0, 7.35], [-6.44, 3.02, 9.64], [-4.89, 4.58, 9.89], [-4.95, 4.57, 12.1], [-6.51, 3.01, 11.89], [-6.38, 3.02, 14.1], [-4.98, 4.7, 14.4], [-4.87, 4.67, 16.62], [-6.37, 3.02, 16.37], [-6.41, 3.06, 18.55], [-4.86, 4.58, 18.91], [-4.93, 7.65, 7.71], [-6.48, 6.11, 7.35], [-6.44, 6.13, 9.64], [-4.89, 7.68, 9.89], [-4.95, 7.67, 12.1], [-6.51, 6.11, 11.89], [-6.51, 6.21, 14.11], [-4.86, 7.69, 14.4], [-4.89, 7.69, 16.63], [-6.51, 6.19, 16.41], [-6.47, 6.1, 18.66], [-4.86, 7.67, 18.92], [-1.83, 4.55, 7.71], [-3.38, 3.0, 7.35], [-3.34, 3.02, 9.64], [-1.79, 4.58, 9.89], [-1.84, 4.57, 12.1], [-3.4, 3.01, 11.89], [-3.43, 3.14, 14.08], [-1.73, 4.59, 14.3], [-1.81, 4.57, 16.49], [-3.39, 3.09, 16.3], [-3.25, 3.14, 18.54], [-1.7, 4.65, 18.59], [-4.93, 1.45, 7.71], [-3.38, 6.11, 7.35], [-3.34, 6.13, 9.64], [-4.89, 1.48, 9.89], [-4.95, 1.46, 12.1], [-3.4, 6.11, 11.89], [-3.33, 6.12, 14.09], [-4.82, 1.43, 14.33], [-4.77, 1.46, 16.53], [-3.28, 6.2, 16.32], [-3.42, 6.18, 18.52], [-4.9, 1.55, 18.69], [-11.14, 4.55, 7.71], [2.83, 6.11, 7.35], [2.87, 6.13, 9.64], [-11.1, 4.58, 9.89], [-11.15, 4.57, 12.1], [2.8, 6.11, 11.89], [2.8, 6.21, 14.1], [-11.04, 4.59, 14.33], [-11.04, 4.55, 16.55], [-0.25, 0.07, 16.33], [2.81, 5.99, 18.63], [-11.12, 4.55, 18.64], [1.27, 4.55, 7.71], [-0.28, 3.0, 7.35], [-0.24, 3.02, 9.64], [1.31, 4.58, 9.89], [1.26, 4.57, 12.1], [-0.3, 3.01, 11.89], [-0.19, 3.01, 14.11], [1.41, 4.51, 14.34], [1.39, 4.64, 16.54], [-0.21, 3.03, 16.34], [-0.23, 2.96, 19.22], [1.2, 4.42, 18.65], [-1.83, 1.45, 7.71], [-0.28, 6.11, 7.35], [-0.24, 6.13, 9.64], [-1.79, 1.48, 9.89], [-1.84, 1.46, 12.1], [-0.3, 6.11, 11.89], [-0.11, 6.12, 14.08], [-1.86, 1.62, 14.32], [-1.86, 1.49, 16.51], [-0.22, 6.04, 16.26], [-0.21, 6.2, 18.53], [-1.67, 1.52, 18.62], [-3.96, 2.61, 35.85], [-6.12, 3.78, 35.41], [-8.45, 5.17, 34.65], [-3.99, 4.6, 34.11], [-0.03, 6.36, 33.74], [1.58, 3.4, 33.65], [-8.43, 7.16, 32.91], [-5.93, 5.71, 32.54], [-4.33, 2.84, 32.2], [-0.28, 4.5, 31.83], [2.12, 5.15, 31.07], [-8.66, 5.29, 31.0], [-6.28, 3.95, 30.62], [-0.27, 6.5, 30.08], [-4.15, 4.79, 29.34], [-6.3, 5.9, 28.89], [-9.87, 6.06, 27.7], [0.38, 4.07, 27.26], [-1.93, 5.45, 26.51], [-9.9, 8.02, 25.97], [-7.57, 6.58, 25.4], [-6.03, 3.71, 25.54], [-3.59, 4.37, 24.9], [0.56, 6.06, 24.42], [-10.28, 6.31, 23.98], [-7.76, 4.65, 23.49], [-5.3, 5.33, 22.93], [-3.86, 2.53, 23.06], [0.09, 4.41, 22.44], [-7.59, 6.47, 21.63], [2.44, 5.36, 21.24], [-0.36, 6.54, 21.04], [-2.41, 5.72, 35.85], [-4.57, 6.88, 35.41], [-6.89, 8.27, 34.65], [-5.54, 1.5, 34.11], [-1.58, 3.26, 33.74], [0.03, 0.3, 33.65], [-9.98, 4.06, 32.91], [-7.48, 2.61, 32.54], [-2.78, 5.94, 32.2], [-1.83, 1.39, 31.83], [0.57, 2.05, 31.07], [-7.11, 8.39, 31.0], [-4.73, 7.05, 30.62], [-1.82, 3.4, 30.08], [-5.7, 1.69, 29.34], [-7.85, 2.8, 28.89], [-11.42, 2.96, 27.7], [-1.17, 0.97, 27.26], [-3.49, 2.34, 26.51], [-11.45, 4.91, 25.97], [-9.13, 3.5, 25.39], [-4.47, 6.82, 25.55], [-2.04, 7.47, 24.89], [-1.0, 2.98, 24.42], [-11.83, 3.18, 24.01], [-6.21, 7.76, 23.51], [-6.86, 2.23, 22.89], [-2.31, 5.64, 23.03], [-1.46, 1.26, 22.5], [-9.26, 3.35, 21.59], [0.81, 2.2, 21.39], [-2.01, 3.35, 21.03]], "relaxed_positions_A": [[-8.04, 4.55, 7.71], [-9.59, 3.0, 7.35], [-9.55, 3.02, 9.64], [-8.0, 4.58, 9.89], [-8.05, 4.57, 12.1], [-9.61, 3.01, 11.89], [-9.43, 3.03, 14.09], [-7.9, 4.6, 14.44], [-8.07, 4.61, 16.67], [-9.56, 2.96, 16.46], [-9.32, 3.04, 18.76], [-7.84, 4.63, 18.92], [-8.04, 7.65, 7.71], [-9.59, 6.11, 7.35], [-9.55, 6.13, 9.64], [-8.0, 7.68, 9.89], [-8.05, 7.67, 12.1], [-9.61, 6.11, 11.89], [-9.44, 6.11, 14.06], [-7.93, 7.72, 14.35], [-8.08, 7.69, 16.63], [-9.57, 6.21, 16.34], [-9.46, 6.06, 18.57], [-7.89, 7.71, 18.8], [-4.93, 4.55, 7.71], [-6.48, 3.0, 7.35], [-6.44, 3.02, 9.64], [-4.89, 4.58, 9.89], [-4.95, 4.57, 12.1], [-6.51, 3.01, 11.89], [-6.43, 3.01, 14.08], [-4.92, 4.56, 14.43], [-4.74, 4.59, 16.66], [-6.38, 3.06, 16.55], [-6.42, 3.02, 18.64], [-4.9, 4.6, 18.94], [-4.93, 7.65, 7.71], [-6.48, 6.11, 7.35], [-6.44, 6.13, 9.64], [-4.89, 7.68, 9.89], [-4.95, 7.67, 12.1], [-6.51, 6.11, 11.89], [-6.36, 6.16, 14.09], [-4.85, 7.7, 14.51], [-4.87, 7.7, 16.74], [-6.42, 6.12, 16.55], [-6.4, 6.22, 18.74], [-4.81, 7.68, 19.08], [-1.83, 4.55, 7.71], [-3.38, 3.0, 7.35], [-3.34, 3.02, 9.64], [-1.79, 4.58, 9.89], [-1.84, 4.57, 12.1], [-3.4, 3.01, 11.89], [-3.34, 3.07, 14.06], [-1.71, 4.62, 14.25], [-1.87, 4.56, 16.41], [-3.25, 2.97, 16.3], [-3.3, 3.17, 18.53], [-1.68, 4.66, 18.48], [-4.93, 1.45, 7.71], [-3.38, 6.11, 7.35], [-3.34, 6.13, 9.64], [-4.89, 1.48, 9.89], [-4.95, 1.46, 12.1], [-3.4, 6.11, 11.89], [-3.38, 6.12, 14.1], [-4.86, 1.45, 14.32], [-4.69, 1.46, 16.56], [-3.26, 6.24, 16.41], [-3.41, 6.19, 18.58], [-4.89, 1.53, 18.7], [-11.14, 4.55, 7.71], [2.83, 6.11, 7.35], [2.87, 6.13, 9.64], [-11.1, 4.58, 9.89], [-11.15, 4.57, 12.1], [2.8, 6.11, 11.89], [2.84, 6.14, 14.09], [-11.04, 4.55, 14.29], [-10.94, 4.61, 16.49], [-0.13, 0.02, 16.31], [2.87, 5.97, 18.6], [-11.09, 4.53, 18.55], [1.27, 4.55, 7.71], [-0.28, 3.0, 7.35], [-0.24, 3.02, 9.64], [1.31, 4.58, 9.89], [1.26, 4.57, 12.1], [-0.3, 3.01, 11.89], [-0.13, 3.06, 14.11], [1.41, 4.54, 14.35], [1.35, 4.71, 16.57], [-0.19, 3.03, 16.43], [-0.2, 3.02, 19.05], [1.27, 4.46, 18.66], [-1.83, 1.45, 7.71], [-0.28, 6.11, 7.35], [-0.24, 6.13, 9.64], [-1.79, 1.48, 9.89], [-1.84, 1.46, 12.1], [-0.3, 6.11, 11.89], [-0.08, 6.18, 14.07], [-1.71, 1.59, 14.33], [-1.78, 1.36, 16.52], [-0.27, 6.03, 16.24], [-0.16, 6.23, 18.51], [-1.64, 1.56, 18.58], [-3.81, 2.71, 35.84], [-5.97, 3.88, 35.4], [-8.29, 5.26, 34.64], [-3.83, 4.7, 34.1], [0.12, 6.46, 33.73], [1.74, 3.5, 33.63], [-8.28, 7.26, 32.89], [-5.78, 5.81, 32.53], [-4.17, 2.93, 32.18], [-0.13, 4.59, 31.81], [2.27, 5.25, 31.05], [-8.51, 5.38, 30.99], [-6.13, 4.04, 30.61], [-0.12, 6.6, 30.07], [-3.99, 4.89, 29.32], [-6.15, 6.0, 28.87], [-9.72, 6.15, 27.69], [0.53, 4.17, 27.24], [-1.78, 5.54, 26.49], [-9.74, 8.11, 25.96], [-7.43, 6.68, 25.41], [-5.86, 3.79, 25.55], [-3.44, 4.46, 24.88], [0.71, 6.18, 24.38], [-10.16, 6.39, 23.98], [-7.63, 4.74, 23.52], [-5.18, 5.45, 22.93], [-3.71, 2.66, 23.0], [0.21, 4.52, 22.44], [-7.5, 6.52, 21.63], [2.58, 5.48, 21.26], [-0.22, 6.65, 21.03], [-2.26, 5.81, 35.84], [-4.42, 6.98, 35.4], [-6.74, 8.37, 34.64], [-5.39, 1.6, 34.1], [-1.43, 3.36, 33.73], [0.19, 0.39, 33.63], [-9.83, 4.16, 32.89], [-7.33, 2.7, 32.53], [-2.62, 6.04, 32.18], [-1.68, 1.49, 31.81], [0.72, 2.14, 31.05], [-6.96, 8.49, 30.99], [-4.58, 7.15, 30.61], [-1.67, 3.5, 30.07], [-5.54, 1.78, 29.32], [-7.7, 2.9, 28.87], [-11.27, 3.05, 27.69], [-1.02, 1.06, 27.24], [-3.33, 2.44, 26.49], [-11.3, 5.01, 25.96], [-8.99, 3.59, 25.4], [-4.3, 6.89, 25.55], [-1.88, 7.56, 24.85], [-0.86, 3.09, 24.4], [-11.69, 3.29, 24.01], [-6.08, 7.84, 23.52], [-6.73, 2.34, 22.9], [-2.18, 5.74, 22.98], [-1.3, 1.41, 22.45], [-9.17, 3.4, 21.63], [0.99, 2.41, 21.23], [-1.83, 3.46, 20.95]], "largest_force_eV_per_A": 0.077}, "run_times": ["structure search with the learned potential PET-MAD and D3 (172 atoms): 200 s on 16 vCPUs (Intel Xeon).", "r²SCAN+rVV10 relaxation of a slab in our DFT code, 4 runs (64 to 172 atoms): 116 to 1,909 s each on 16 vCPUs (AMD EPYC, Intel Xeon).", "r²SCAN+rVV10 single point of a slab in our DFT code (172 atoms): 280 s on 60 vCPUs (AMD EPYC).", "r²SCAN+rVV10 single point of a slab in our DFT code, 2 runs (64 to 108 atoms): 127 to 134 s each on 16 vCPUs (AMD EPYC, Intel Xeon)."]}